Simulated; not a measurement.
{"formula": "CsNbBr6", "space_group": "C2/c", "property": "band gap", "method": {"name": "HSE06, without phonons or spin–orbit coupling, but for the values that name the coupling", "program": "dft", "known_error": "We have no test on such crystals, and in our tests on other compounds of early transition metals HSE06 was usually wider than the measured gap, mostly an edge of absorption, by 0.4 to 1.0 eV."}, "notes": ["The change that spin–orbit coupling makes to the gap is from HSE06 made self-consistent with it.", "Coordinates of k are in the reciprocal axes of the conventional cell."], "values": {"band_gap_eV": 2.38, "gap_type": "indirect, but nearly direct", "valence_top_at": "Γ", "conduction_bottom_at": "zone-boundary point k = (0.5, 0.5, −0.5)", "least_direct_gap_eV": 2.4, "least_direct_gap_at": "Γ", "band_gap_with_spin_orbit_eV": 2.21, "least_direct_gap_with_spin_orbit_eV": 2.22}, "structure": {"cell": {"a": 12.639, "b": 6.553, "c": 12.782, "beta": 101.41}, "sites": [["Cs", "4e", 0, 0.0955, 0.25], ["Nb", "4c", 0.25, 0.25, 0], ["Br", "8f", 0.0762, 0.4002, 0.8956], ["Br", "8f", 0.1486, 0.0655, 0.5365], ["Br", "8f", 0.2136, 0.4148, 0.1684]], "relaxed_in": "r²SCAN+rVV10", "starting_structure": "a calculated one from the Alexandria database"}, "ground_state": {"method": "r²SCAN+rVV10", "program": "dft", "energy_above_hull_meV_per_atom": 0, "band_gap_eV": 1.75, "magnetic_order": "none"}, "run_times": {"this_property": ["HSE06 single point with band energies (16 atoms, 24 k-points, bands at 4 k-points): 25 s on 32 vCPUs (Intel Xeon).", "HSE06 single point with band energies (16 atoms, 9 k-points, bands at 6 k-points): 31 s on 16 vCPUs (Intel Xeon).", "r²SCAN+SOC single point with band energies (16 atoms, 15 k-points, with a search for the band edges over many further k-points): 16 s on 16 vCPUs (Intel Xeon).", "HSE06+SOC single point with band energies (16 atoms, 9 k-points, bands at 1 k-point): 52 s on 32 vCPUs (Intel Xeon).", "r²SCAN single point (16 atoms, 24 k-points): 8 s on 4 vCPUs (AMD EPYC).", "r²SCAN single point (16 atoms, 72 k-points): 16 s on 16 vCPUs (Intel Xeon).", "r²SCAN single point with band energies, 2 runs (16 atoms, 24 k-points): 11 s (bands at 28 k-points) and 14 s (bands at 63 k-points) on 16 vCPUs (Intel Xeon).", "Together these used 65 vCPU-minutes."]}}